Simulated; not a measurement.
{"material": "amorphous Al₀.₅Pr₀.₅O₁.₂₉N₀.₁₄ on 4H-SiC", "family": "amorphous insulators on GaN and silicon carbide", "design": {"channel": "4H-SiC", "host": "Al", "guest": "Pr", "share": 0.5, "nitrogen": 0.1}, "what": "one cell of amorphous Al₀.₅Pr₀.₅O₁.₂₉N₀.₁₄", "formula": "Al22Pr22N6O57", "method": "Quenched from the melt with the learned potential PET-MAD, which also gave the vibrations, and relaxed with its cell in r²SCAN (our DFT code). The gap with vibrations is from one snapshot, so its difference from the gap at rest is noisy. A gap is at Γ. It passes over one filled level for every 20 anions, and up to as many empty ones that are spread over fewer than ten atoms. The optical permittivity is from r²SCAN in VASP.", "check_against_measurements": {"summary": "Barriers for holes were compared with 18 photoemission values from three groups, mostly of simple oxides on GaN. A change of insulator within one group's values was 0.63 eV off, against 1.03 eV for predicting no change, but among the metal oxides alone it was hardly better than predicting no change. Barriers for electrons failed the same check (1.6 eV off, no better than no change), and oxynitrides, the interface's own dipole and the other properties are unchecked.", "properties": {"barrier for holes": {"bar": "missed, with an error in a change of 0.63 eV, where 0.5 was allowed and predicting no change gives 1.03", "least_change_taken_as_resolved": "0.65 eV"}}, "failed": {"barrier for electrons": "an error in a change of 1.63 eV, against a bar of 0.50 and 1.60 for predicting no change"}}, "known_limit": "Against 12 measured cases on GaN and SiC, ten of this method's conduction edges were within about 0.8 eV, as often high as low. MgO's was about 3 eV too low, and that of an oxide of Al and Ti 1.5 eV too high. So a change in the barrier for electrons between insulators was no better than predicting none. Where our DFT code holds a lanthanide's 4f shell in the core, it uses pslibrary's PAW files with an added f projector. That projector was set by agreement with VASP, so a repeat in VASP isn't wholly independent.", "caveats": ["The learned potential treated Pr as La. DFT has Pr with its 4f shell in the core, so the edges leave out any 4f levels.", "By our own rule, a cell is partly crystallised if its cations' strongest Bragg peak is over half a perfect crystal's. Glassy ones have 0.15 to 0.4 of it, and some lie between.", "The hybrid's gaps of these glasses can miss those of real films by about 2 eV either way. Silica's is 9.9 eV against a measured 8.9 (Afanas'ev and Stesmans, 2000), and MgO's barriers on GaN are 2.3 eV for holes and 0.1 for electrons, against a measured 1.2 and 2.8 (Supardan and colleagues, 2019)."], "quench_ps": 13.8, "partly_crystallised": false, "density_g_cm3": 5.129, "optical_permittivity_zz": 3.768, "gap_ev": {"r2scan": 3.847, "hse06": 4.679, "dielectric_dependent_pbe0": 5.549, "dielectric_dependent_pbe0_with_vibrations": 5.41}, "cations": {"Al": {"anions_around": 4.227, "median_bond_angstrom": 1.795}, "Pr": {"anions_around": 6.818, "median_bond_angstrom": 2.476}}, "largest_force_left_ev_angstrom": 0.062, "structure_from_learned_potential": {"lattice_angstrom": [[11.602, 0.0, 0.0], [0.0, 11.602, 0.0], [0.0, 0.0, 11.602]], "sites_fractional": [["Pr", 0.0232, 0.3798, 0.7805], ["Pr", 0.7776, 0.7435, 0.4832], ["Al", 0.114, 0.2993, 0.0186], ["Pr", 0.1307, 0.6051, 0.0118], ["O", 0.6, 0.3711, 0.204], ["Pr", 0.8283, 0.1158, 0.718], ["Pr", 0.3705, 0.5259, 0.8671], ["Al", 0.3767, 0.7042, 0.1024], ["O", 0.2482, 0.4886, 0.7046], ["O", 0.7282, 0.5412, 0.4559], ["O", 0.2258, 0.3778, 0.4801], ["Pr", 0.0759, 0.9155, 0.5091], ["O", 0.5841, 0.9443, 0.107], ["Pr", 0.4689, 0.9264, 0.2985], ["N", 0.6646, 0.7383, 0.655], ["O", 0.9217, 0.8053, 0.3424], ["O", 0.9619, 0.7753, 0.6049], ["O", 0.4562, 0.7405, 0.9782], ["O", 0.4242, 0.7061, 0.2462], ["Al", 0.3147, 0.1221, 0.1771], ["Pr", 0.3155, 0.6891, 0.4147], ["Al", 0.2624, 0.1483, 0.9507], ["O", 0.5648, 0.0737, 0.4304], ["N", 0.0885, 0.161, 0.933], ["O", 0.0678, 0.909, 0.8955], ["Pr", 0.5824, 0.5425, 0.327], ["Al", 0.0123, 0.7097, 0.2629], ["Pr", 0.3942, 0.199, 0.4445], ["O", 0.543, 0.5678, 0.7522], ["Al", 0.5083, 0.2719, 0.9182], ["Al", 0.6976, 0.6107, 0.7475], ["O", 0.7381, 0.4144, 0.9884], ["O", 0.2549, 0.0555, 0.8144], ["O", 0.2533, 0.7987, 0.0867], ["O", 0.1474, 0.6098, 0.4744], ["O", 0.0043, 0.7245, 0.111], ["Al", 0.262, 0.3669, 0.6228], ["O", 0.0378, 0.9649, 0.1822], ["O", 0.1667, 0.4917, 0.2156], ["Pr", 0.8449, 0.3699, 0.4952], ["Al", 0.1723, 0.8818, 0.1891], ["O", 0.6552, 0.8104, 0.3153], ["O", 0.7554, 0.472, 0.7194], ["O", 0.7667, 0.7992, 0.0716], ["Al", 0.7356, 0.3703, 0.8333], ["Al", 0.0215, 0.4505, 0.2265], ["O", 0.6994, 0.2446, 0.5874], ["Al", 0.1037, 0.4646, 0.4654], ["O", 0.9403, 0.5743, 0.264], ["N", 0.031, 0.0269, 0.6831], ["Al", 0.5127, 0.6808, 0.6473], ["O", 0.0142, 0.4711, 0.5913], ["O", 0.496, 0.3751, 0.418], ["O", 0.4754, 0.6078, 0.5189], ["O", 0.7319, 0.0079, 0.5749], ["Pr", 0.564, 0.4018, 0.6068], ["Al", 0.503, 0.0358, 0.0073], ["O", 0.3721, 0.2283, 0.865], ["O", 0.9592, 0.2445, 0.6108], ["O", 0.7633, 0.6675, 0.871], ["N", 0.2471, 0.2393, 0.085], ["Pr", 0.8311, 0.6133, 0.0624], ["Pr", 0.6319, 0.819, 0.9195], ["Pr", 0.1196, 0.6377, 0.6802], ["O", 0.5084, 0.9678, 0.87], ["Pr", 0.9177, 0.0244, 0.024], ["Al", 0.8611, 0.3088, 0.0135], ["N", 0.8615, 0.2809, 0.8547], ["O", 0.2684, 0.2244, 0.2987], ["O", 0.3298, 0.5652, 0.0654], ["O", 0.7992, 0.9851, 0.2127], ["O", 0.1459, 0.7807, 0.3031], ["Al", 0.1003, 0.0416, 0.8246], ["O", 0.5669, 0.1704, 0.0103], ["Al", 0.7023, 0.8717, 0.1848], ["Al", 0.9236, 0.9449, 0.2848], ["O", 0.3919, 0.0807, 0.6241], ["Al", 0.6126, 0.444, 0.0741], ["N", 0.985, 0.3772, 0.0891], ["Al", 0.33, 0.1709, 0.7266], ["O", 0.1666, 0.4143, 0.929], ["O", 0.8077, 0.9571, 0.8611], ["O", 0.3928, 0.8656, 0.4652], ["O", 0.4175, 0.7836, 0.7039], ["Pr", 0.92, 0.8083, 0.7971], ["O", 0.1883, 0.2456, 0.6889], ["O", 0.4876, 0.4021, 0.9978], ["Pr", 0.5229, 0.9445, 0.6178], ["O", 0.6438, 0.5818, 0.1258], ["O", 0.2604, 0.9931, 0.2451], ["O", 0.0166, 0.3782, 0.365], ["O", 0.968, 0.0281, 0.3997], ["Pr", 0.3163, 0.8592, 0.8777], ["O", 0.4575, 0.1249, 0.2313], ["O", 0.7753, 0.2052, 0.3783], ["Al", 0.0839, 0.1589, 0.6121], ["O", 0.236, 0.6763, 0.8518], ["O", 0.5983, 0.3146, 0.8062], ["Al", 0.6979, 0.127, 0.4844], ["O", 0.0041, 0.5985, 0.8371], ["O", 0.8231, 0.1862, 0.0897], ["O", 0.3949, 0.3007, 0.6431], ["Pr", 0.3339, 0.393, 0.1837], ["O", 0.3504, 0.0429, 0.0323], ["Pr", 0.0832, 0.1783, 0.3202], ["Pr", 0.6605, 0.1776, 0.2116], ["O", 0.1589, 0.1143, 0.4887]]}, "structure_after_r2scan": {"lattice_angstrom": [[11.521, -0.223, -0.214], [-0.223, 11.255, -0.101], [-0.214, -0.101, 11.718]], "sites_fractional": [["Pr", 0.0246, 0.3814, 0.7706], ["Pr", 0.7701, 0.7712, 0.4955], ["Al", 0.1265, 0.3003, 0.0163], ["Pr", 0.1285, 0.6105, 0.0025], ["O", 0.6092, 0.3848, 0.2018], ["Pr", 0.8272, 0.111, 0.7186], ["Pr", 0.362, 0.506, 0.8713], ["Al", 0.3779, 0.6879, 0.0997], ["O", 0.2487, 0.4895, 0.6942], ["O", 0.7315, 0.5556, 0.4614], ["O", 0.1958, 0.359, 0.4781], ["Pr", 0.0813, 0.8974, 0.4969], ["O", 0.5824, 0.9432, 0.1091], ["Pr", 0.4631, 0.9229, 0.2895], ["N", 0.6508, 0.7473, 0.6636], ["O", 0.9213, 0.8072, 0.3442], ["O", 0.955, 0.7708, 0.6001], ["O", 0.4591, 0.7236, 0.9796], ["O", 0.4294, 0.6843, 0.243], ["Al", 0.3107, 0.1199, 0.1735], ["Pr", 0.3161, 0.6716, 0.4067], ["Al", 0.2703, 0.1509, 0.9486], ["O", 0.5554, 0.0647, 0.4306], ["N", 0.0927, 0.1489, 0.9436], ["O", 0.087, 0.8859, 0.8916], ["Pr", 0.5956, 0.5622, 0.3185], ["Al", 0.0147, 0.7165, 0.2679], ["Pr", 0.3867, 0.1864, 0.443], ["O", 0.535, 0.56, 0.7494], ["Al", 0.518, 0.2752, 0.9138], ["Al", 0.6903, 0.6135, 0.7453], ["O", 0.7521, 0.4244, 0.9873], ["O", 0.2554, 0.053, 0.8134], ["O", 0.2584, 0.7847, 0.0851], ["O", 0.1427, 0.6268, 0.483], ["O", 0.0318, 0.7554, 0.1221], ["Al", 0.251, 0.3613, 0.6159], ["O", 0.0364, 0.9813, 0.1965], ["O", 0.1705, 0.493, 0.2815], ["Pr", 0.8386, 0.3793, 0.5042], ["Al", 0.1611, 0.8687, 0.1793], ["O", 0.6547, 0.8032, 0.3105], ["O", 0.7508, 0.475, 0.7126], ["O", 0.78, 0.8188, 0.0721], ["Al", 0.7398, 0.3735, 0.8287], ["Al", 0.0256, 0.4536, 0.2296], ["O", 0.6923, 0.2425, 0.5859], ["Al", 0.0989, 0.4751, 0.4537], ["O", 0.9423, 0.5801, 0.2393], ["N", 0.0193, 0.015, 0.6957], ["Al", 0.4983, 0.6759, 0.6508], ["O", 0.0152, 0.4751, 0.5867], ["O", 0.4727, 0.3758, 0.3992], ["O", 0.4735, 0.6, 0.5186], ["O", 0.7295, 0.9954, 0.5644], ["Pr", 0.5568, 0.4045, 0.5982], ["Al", 0.5051, 0.0362, 0.0079], ["O", 0.3754, 0.2378, 0.86], ["O", 0.9593, 0.2351, 0.6052], ["O", 0.764, 0.6715, 0.8684], ["N", 0.2663, 0.2492, 0.0799], ["Pr", 0.8429, 0.629, 0.0552], ["Pr", 0.634, 0.818, 0.9213], ["Pr", 0.1254, 0.6423, 0.682], ["O", 0.509, 0.9644, 0.8726], ["Pr", 0.9175, 0.0301, 0.033], ["Al", 0.8728, 0.3178, 0.0106], ["N", 0.8661, 0.2848, 0.853], ["O", 0.2543, 0.2097, 0.2938], ["O", 0.315, 0.5452, 0.0699], ["O", 0.7938, 0.9968, 0.2236], ["O", 0.1498, 0.7878, 0.314], ["Al", 0.1021, 0.0303, 0.8321], ["O", 0.5728, 0.1754, 0.0106], ["Al", 0.7021, 0.8731, 0.1859], ["Al", 0.921, 0.9536, 0.291], ["O", 0.3917, 0.0787, 0.6267], ["Al", 0.6272, 0.4543, 0.0719], ["N", 0.007, 0.3871, 0.0855], ["Al", 0.3281, 0.1695, 0.7245], ["O", 0.1679, 0.4114, 0.9149], ["O", 0.8096, 0.9603, 0.8635], ["O", 0.3921, 0.8567, 0.4564], ["O", 0.397, 0.777, 0.6967], ["Pr", 0.9214, 0.8112, 0.7898], ["O", 0.1843, 0.2425, 0.6952], ["O", 0.5068, 0.4131, 0.9863], ["Pr", 0.5147, 0.9371, 0.6093], ["O", 0.663, 0.5979, 0.1236], ["O", 0.2703, 0.9769, 0.227], ["O", 0.9888, 0.3874, 0.3639], ["O", 0.962, 0.0283, 0.4158], ["Pr", 0.3188, 0.8556, 0.8838], ["O", 0.4566, 0.131, 0.2329], ["O", 0.7693, 0.2091, 0.3818], ["Al", 0.0789, 0.1431, 0.6209], ["O", 0.2389, 0.6667, 0.8549], ["O", 0.6034, 0.3074, 0.7994], ["Al", 0.6935, 0.1234, 0.4823], ["O", 0.9998, 0.6023, 0.8369], ["O", 0.8281, 0.1974, 0.091], ["O", 0.387, 0.3009, 0.6316], ["Pr", 0.3418, 0.3917, 0.2113], ["O", 0.3533, 0.0414, 0.0267], ["Pr", 0.0724, 0.1942, 0.3567], ["Pr", 0.6623, 0.1854, 0.2105], ["O", 0.165, 0.1002, 0.506]]}, "run_times": ["r²SCAN and HSE06 on the channel's crystal in our DFT code (8 atoms): 8 s on 16 vCPUs (Intel Xeon).", "melt, quench and vibrations of the glass with PET-MAD, 6 runs (107 atoms): 2,392 to 2,461 s each on 4 vCPUs (AMD EPYC).", "r²SCAN relaxation of the glass in our DFT code, 6 runs (107 atoms): 194 to 484 s each on 16 vCPUs (AMD EPYC, Intel Xeon).", "levels of the glass in our DFT code, once with HSE06 and twice with dielectric-dependent PBE0, 6 runs (107 atoms): 194 to 352 s each on 16 vCPUs (AMD EPYC).", "melt and quench of the insulator on the channel with PET-MAD, 10 runs (281 atoms): 1,288 to 14,490 s each on 16 vCPUs (AMD EPYC).", "r²SCAN relaxation of the stack in our DFT code, 10 runs (377 atoms): 204 to 873 s each on 16 vCPUs (AMD EPYC, Intel Xeon)."]}